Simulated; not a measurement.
{"formula": "ScRh", "space_group": "Pm-3m", "property": "relaxed structure and ground state", "method": {"name": "rev-vdW-DF2", "program": "VASP 6.6.1", "in_general": "The crystal is relaxed with density functional theory in VASP, a plane-wave PAW code, using rev-vdW-DF2, a nonlocal van der Waals functional, with spin. DFT starts from a learned potential's guess (PET-MAD or PET-OMat) where that lies near the starting structure, and from the starting structure too where the guess goes far. A few collinear magnetic orders are tried wherever a moment survives, and the relaxation keeps the starting symmetry unless such an order lowers it. All this is at 0 K, for perfectly ordered crystals, without zero-point energy, spin–orbit coupling or a Hubbard U. VASP gives the energies, forces and stresses, and our own optimiser moves the atoms and the cell, with the stress corrected for the finite cutoff."}, "structure": {"cell": {"a": 3.204}, "sites": [["Sc", "1a", 0, 0, 0], ["Rh", "1b", 0.5, 0.5, 0.5]], "relaxed_in": "rev-vdW-DF2", "starting_structure": "a measured one from the Crystallography Open Database", "before_relaxation": {"space_group": "Pm-3m", "cell": {"a": 3.204}, "sites": [["Sc", "1a", 0, 0, 0], ["Rh", "1b", 0.5, 0.5, 0.5]]}}, "values": {"volume_Å3_per_atom": 16.45, "density_g_per_cm3": 7.46, "formation_energy_eV_per_atom": -1.038, "band_gap_eV": 0.0, "magnetic_order": "none"}, "measured": ["Measured at an unlisted temperature: a = 3.204 Å (Dwight et al., Acta Crystallographica 18, 835, 1965; COD 2310892). The relaxed volume is the same."], "notes_on_the_results": {"notes": ["Relaxed ScRh: space group Pm-3m, 2 atoms in the primitive cell, 16.45 Å³ per atom, 7.46 g/cm³", "Neighbours: Sc has 8 Rh at 2.78 Å and 6 Sc at 3.20 Å. Rh has 8 Sc at 2.78 Å and 6 Rh at 3.20 Å.", "Formation energy: −1.038 eV per atom, from hcp Sc (space group P6_3/mmc) and fcc Rh (space group Fm-3m).", "Magnetism: no moments. No lower state came from starting with parallel spins.", "Band gap (rev-vdW-DF2): none, so it is a metal. The density of states at the Fermi level, averaged over about 0.1 eV, is 0.32 per eV per atom."]}, "run_times": {"this_calculation": ["VASP, rev-vdW-DF2 single point, 3 runs (2 atoms, light settings): from 17 s (128 k-points, spin-polarised) to 23 s (1,372 k-points, spin-polarised) on 16 vCPUs, summing to 57 s.", "The learned potential PET-OMat, finite-difference Hessian to precondition DFT's relaxation, 2 runs (2 atoms): 9 to 10 s each on 4 vCPUs (AMD EPYC).", "VASP, rev-vdW-DF2 relaxation, 2 runs (2 atoms, 3 steps): 38 s (1,372 k-points) and 83 s (3,456 k-points) on 16 vCPUs.", "VASP, rev-vdW-DF2 single point with band energies (2 atoms, 1,372 k-points, bands at 140 k-points): 26 s on 16 vCPUs (Intel Xeon).", "Together these used 56 vCPU-minutes."]}}